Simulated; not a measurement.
{"formula": "Re", "space_group": "P6_3/mmc", "property": "the elastic constants, and the bulk, shear and Young's moduli", "method": {"name": "small strains, starting from the crystal as relaxed in revPBE", "program": "our DFT code", "run_in": "revPBE", "as_run": ["Our DFT code strained the relaxed crystal, in revPBE."], "in_general": "The cell is strained slightly along each independent direction, its atoms are relaxed, and the elastic constants are read from the stresses, in the ground state's own method and magnetic order. The moduli are Hill's means for a dense polycrystal at 0 K. They say how a perfect crystal gives at first, and nothing of when it yields or breaks. Our DFT code, VASP or ABINIT gives the forces and stresses, and our own scripts fit the constants to them. Outside our DFT code they also relax the atoms, and they correct VASP's stress for its cutoff."}, "notes": ["Our DFT code strained the relaxed crystal, in revPBE."], "values": {"bulk_modulus_in_GPa": 359, "shear_modulus_in_GPa": 171, "Young's_modulus_in_GPa": 442}, "structure": {"cell": {"a": 2.782, "c": 4.496}, "sites": [["Re", "2c", "1/3", "2/3", 0.25]], "relaxed_in": "revPBE", "starting_structure": "a measured one from the Crystallography Open Database"}, "notes_on_the_results": {"notes": ["Elastic constants in GPa (atoms relaxed under strains of about 2%, x along a and y in the plane of a and b): C₁₁ = 602, C₁₂ = 265, C₁₃ = 211, C₃₃ = 655, C₄₄ = 151.", "A polycrystal, by Hill's mean: bulk modulus 359 GPa, shear modulus 171 GPa, Young's modulus 442 GPa, Poisson's ratio 0.29."]}, "run_times": {"this_calculation": ["Our DFT code, revPBE relaxation in a fixed cell for the elastic constants, 2 runs (2 atoms, 15,138 k-points, 1 step): 5 s each on 4 vCPUs (AMD EPYC).", "Our DFT code, revPBE relaxation in a fixed cell for the elastic constants, 2 runs (2 atoms, 15,138 k-points): 15 s (3 steps) and 60 s (7 steps) on 16 vCPUs (AMD EPYC).", "Together these used 21 vCPU-minutes."]}}